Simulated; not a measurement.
{"formula": "MnSiO3", "space_group": "C2/c", "property": "vacancy", "of": {"defect": "Mn vacancy", "site": ["Mn", "4e", 0, 0.742, 0.25], "charge": 0}, "method": {"name": "r²SCAN+U (U = 1.7 eV on Mn) supercell, relaxed in a fixed cell", "program": "dft"}, "notes": ["It is in an antiferromagnetic supercell of 120 atoms that repeats every 10.7 Å.", "With a U, the energy of elemental Mn has a shift that is fitted to measured formation enthalpies.", "In the compound the chemical potential of Mn is at most its element's, and wherever it is lower, the vacancy costs less by as much.", "Only the neutral defect was calculated, though in a crystal with a gap a charged one may cost less.", "An element's sites are numbered in the order in which the structure lists them.", "The remaining notes are on the crystal's structure and ground state.", "In our tests on oxides of divalent Mn or Ni, the gap in r²SCAN with a U was mostly too narrow, by up to 1.8 eV.", "r²SCAN+U can choose the wrong magnetic order, or give one to a crystal that really has none."], "caution": "The crystal's structure or ground state is in some doubt; see the notes after the results.", "structure": {"cell": {"a": 9.917, "b": 9.253, "c": 5.362, "beta": 109.28}, "sites": [["Mn", "4e", 0, 0.1018, 0.25], ["Mn", "4e", 0, 0.742, 0.25], ["Si", "8f", 0.2022, 0.4142, 0.2308], ["O", "8f", 0.1245, 0.0892, 0.661], ["O", "8f", 0.1258, 0.2611, 0.1393], ["O", "8f", 0.1477, 0.4832, 0.4637]], "relaxed_in": "r²SCAN+U (U = 1.7 eV on Mn)", "starting_structure": "a calculated one from the Materials Project"}, "values": {"formation_energy_with_its_atom_put_in_its_element_eV": 4.06, "element_as": "Mn's fitted energy", "change_of_net_moment_muB": 3.0}, "ground_state": {"method": "r²SCAN+U", "program": "dft", "energy_above_hull_meV_per_atom": 5, "magnetic_order": "antiferromagnetic"}, "notes_on_the_results": {"notes": ["Of the sites that DFT relaxed, the cheapest is Mn2.", "Relaxing moves the nearest atoms: 4 O by 0.10 to 0.23 Å outwards. The distances that shorten by 0.4 Å or more, to under 3.6 Å, are 2 O–O from 3.22 to 2.78 Å.", "The crystal's gap in r²SCAN+U is 3.22 eV, and the vacancy leaves 2.0 empty states in it, about 0.8 eV above the valence band.", "If Mn's charge in the crystal is +2, as was assumed, its vacancy leaves two holes. A U can hold them on single atoms, so relaxations were started with them on chosen atoms, and with none chosen. In the lowest, they go mainly to 2 Mn at 3.0 Å from the empty site. The moment within those atoms' spheres is 3.4 μB, against 4.2 in the crystal. Of the three starts, two ended in that state. The start with none chosen ended with them on 1 Mn at 3.0 Å and 1 Mn at 3.3 Å, 0.05 eV higher, and with a net moment of 5.0 μB in the cell against the lowest's 3.0. No start put a lone hole on a single anion. Other placements may be lower.", "The vacancy is set against the supercell relaxed without it, which lies 0.06 eV under the undistorted crystal. A learned potential (PET-OMat) gave DFT its first guesses, and found no other low minimum by pushing the atoms around this vacancy. Two further starting structures for DFT, on one of the sites, had a new bond between two of the vacancy's anions. Those gave no clearly lower form. Also relaxed: Mn1, 0.47 eV higher (its largest move is O's 0.39 Å and its shortest new contact is Mn–O at 2.42 Å).", "The remaining notes are on the crystal's structure and ground state.", "The crystal lies 5 meV per atom above another structure of this formula, a measured one (COD 1544673) in space group P-1."]}, "run_times": {"this_property": ["The learned potential PET-OMat, relaxations of a supercell with a vacancy (119 atoms, 2 defect positions): 4.4 min on 16 vCPUs (AMD EPYC).", "r²SCAN+U relaxation in a fixed cell, 13 runs (4 k-points, spin-polarised): from 2.8 min (120 atoms, 7 steps) to 4.8 min (119 atoms, 9 steps) on 16 vCPUs (AMD EPYC), summing to 50 min.", "r²SCAN+U single point, 2 runs (20 atoms, spin-polarised): 14 s (24 k-points) and 32 s (72 k-points) on 4 vCPUs (AMD EPYC 9R45).", "r²SCAN+U single point, 2 runs (12 k-points, spin-polarised): 2.2 min (120 atoms) and 2.3 min (119 atoms) on 16 vCPUs (AMD EPYC).", "Together these used 16 vCPU-hours.", "Its runs, timed or not, include those on the perfect crystal, but not any shared ones behind its element's energy."]}}